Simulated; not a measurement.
{"formula": "CaBiGaO5", "space_group": "C2/c", "property": "band gap", "method": {"name": "HSE06, without phonons or spin–orbit coupling, but for the values that name the coupling", "program": "dft", "known_error": "In our tests on 31 oxides and halides of Zn, Cd, Ga, In, Ge, Sn or Sb, HSE06's gap was nearly always narrower than the measured one, by 0.55 eV on average."}, "notes": ["The change that spin–orbit coupling makes to the gap is from HSE06 made self-consistent with it.", "Coordinates of k are in the reciprocal axes of the conventional cell."], "values": {"band_gap_eV": 2.69, "gap_type": "indirect", "valence_top_at": "zone-boundary point k = (0.5, 0.5, 0)", "conduction_bottom_at": "Γ", "least_direct_gap_eV": 2.74, "least_direct_gap_at": "Γ", "band_gap_with_spin_orbit_eV": 2.72, "least_direct_gap_with_spin_orbit_eV": 2.77}, "structure": {"cell": {"a": 6.861, "b": 9.309, "c": 7.537, "beta": 114.34}, "sites": [["Ca", "4e", 0, 0.339, 0.25], ["Bi", "4a", 0, 0, 0], ["Ga", "4e", 0, 0.6855, 0.25], ["O", "4e", 0, 0.0924, 0.25], ["O", "8f", 0.1185, 0.2044, 0.6176], ["O", "8f", 0.1801, 0.4461, 0.9244]], "relaxed_in": "r²SCAN", "starting_structure": "a calculated one from the Alexandria database"}, "ground_state": {"method": "r²SCAN", "program": "dft", "energy_above_hull_meV_per_atom": 2, "band_gap_eV": 1.74, "band_gap_with_spin_orbit_eV": 1.77, "magnetic_order": "none"}, "run_times": {"this_property": ["HSE06 single point with band energies, 2 runs (16 atoms): 20 s (3×3×3 k-mesh, bands at 1 k-point) and 29 s (45 k-points, bands at 6 k-points) on 16 vCPUs (AMD EPYC).", "HSE06+SOC single point with band energies (16 atoms, 3×3×3 k-mesh, bands at 1 k-point): 2.1 min on 16 vCPUs (AMD EPYC).", "Together these used 47 vCPU-minutes."]}}